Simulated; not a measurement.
{"formula": "Ni2Si", "space_group": "Pnma", "property": "surface energy and work function", "of": {"face": "(1 0 0)", "termination": "Ni, with Ni at 0.64 Å and Si at 0.83 Å beneath it as cut"}, "method": {"name": "r²SCAN on a slab", "program": "dft", "known_error": "In our r²SCAN tests, work functions were 0.2 eV too low on average and up to 0.7 (37 faces of 16 crystals), and five elements' mean surface energies within 21% of measurement; compounds' are untested."}, "notes": ["The slab has no spin, so any moment that Ni would take up at the face is left out.", "The surface stress is rough: in our test on one face of a metal, it went from 0.8 to 1.9 N/m with the mesh and the thickness.", "The cut breaks 38.6 Ni–Ni (2.54 to 2.69 Å) and 30.9 Ni–Si (2.30 to 2.69 Å) bonds per nm², for the two new faces together.", "The slab is bare and stoichiometric. A learned potential (PET-OMat) chose its cut and starting positions, from which r²SCAN relaxed it. A reconstruction may have been missed, and no other thickness was tried."], "structure": {"cell": {"a": 4.935, "b": 3.698, "c": 7.006}, "sites": [["Ni", "4c", 0.042, 0.25, 0.2058], ["Ni", "4c", 0.1707, 0.25, 0.56], ["Si", "4c", 0.2102, 0.25, 0.8857]], "relaxed_in": "r²SCAN", "starting_structure": "a measured one from the Crystallography Open Database", "slab": {"atoms": 36, "thickness_A": 14.8, "surface_cell": {"a": 3.7, "b": 7.01, "gamma": 90.0}}}, "values": {"surface_energy_J_per_m2": 1.96, "work_function_eV": 4.83, "tensile_surface_stress_averaged_over_directions_N_per_m": 2.4, "outer_atoms_move_out_from_slab_middle_A": {"Ni": -0.18}}, "measured": ["Measured on Ni2Si (Pnma): work function 4.94 eV.", "Measured on Ni2Si (Pnma): work function 4.9 eV."], "ground_state": {"method": "r²SCAN", "program": "dft", "energy_above_hull_meV_per_atom": 0, "magnetic_order": "none"}, "run_times": {"this_property": ["The learned potential PET-OMat, first guess at the structure, which DFT may not use (12 atoms): 10 s on 4 vCPUs (AMD EPYC).", "The learned potential PET-OMat, screening and relaxations of candidate slabs, 3 runs (at most 112 atoms): from 22 s (1 face) to 2.5 min (14 faces) on 16 vCPUs (AMD EPYC), summing to 3.4 min.", "r²SCAN relaxation in a fixed cell, 4 runs (cell with vacuum): from 1.7 min (24 atoms, 80 k-points, 4 steps) to 11 min (60 atoms, 30 k-points, 4 steps) on 16 vCPUs, summing to 18 min.", "r²SCAN single point, 7 runs: from 37 s (12 atoms, 1,680 k-points) to 5.5 min (60 atoms, 56 k-points, cell with vacuum) on 16 vCPUs, summing to 12 min.", "Together these used 8.9 vCPU-hours.", "These runs were for 4 cuts of its faces together."]}}